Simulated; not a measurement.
{"formula": "FePd6Bi", "space_group": "P4/mmm", "property": "orbital make-up of the electronic states", "method": {"name": "r²SCAN, with Löwdin's projections of the states", "program": "our DFT code", "known_error": "In our tests on 61 crystals, our DFT code and VASP agreed within 0.05 eV on a centre and 1 point on a share nine times in ten, but another choice of orbitals often changes a share by 10 to 60% of itself, and typically moves a centre by 0.1 eV, or by 0.3 for an early metal's d and 0.7 for a metal's p."}, "notes": ["Our DFT code projects the states on free atoms' orbitals, made orthogonal by Löwdin's method, and our own script averages over energy, so counts and shares are approximate.", "A shell's centre is the mean energy of the middle 80% of its filled states, over all its element's atoms, and its marks are the means around their 10% and 90% points. Its count includes its share of the bonds, so a formally empty shell has one too.", "Energies are from the Fermi level, and states are counted down to −12 eV, or −17 for Bi 6s and Bi 6p. A shell may have gaps between its marks, so its centre is a mean and needn't be a level. Weight in a distant band can pull a mark far out, and the centre too.", "Densities of states are of both spins, and are converged to about 5%, except beside narrow peaks and in dips. Those at the Fermi level are averaged over about 0.1 eV, so beside a steep edge they take in its tail.", "The rest of the states lies in shells that aren't named, such as most elements' outer s, or in no orbital, as between the atoms. Most metals' empty p shells aren't projected on, so their neighbours' counts and shares take in part of that weight.", "These states are calculated without spin–orbit coupling, which would split Bi 6p.", "The remaining notes are on the crystal's structure and ground state.", "r²SCAN puts the magnetic metals Cr, Fe and Co too low in energy beside many of their compounds, so one that has been made can seem unstable, most of all where that element is among its competing phases.", "r²SCAN can give a metal moments that are too large, or that the real one lacks, and can choose the wrong order."], "structure": {"cell": {"a": 3.993, "c": 7.934}, "sites": [["Fe", "1a", 0, 0, 0], ["Pd", "1c", 0.5, 0.5, 0], ["Pd", "1d", 0.5, 0.5, 0.5], ["Pd", "4i", 0, 0.5, 0.2317], ["Bi", "1b", 0, 0, 0.5]], "relaxed_in": "r²SCAN", "starting_structure": "a calculated one from the Alexandria database"}, "values": {"filled_shells": {"Fe 3d": {"electrons_per_atom": 6.3, "centre_eV": -4.3, "lower_mark_eV": -5.6, "upper_mark_eV": -1.5}, "Pd 4d": {"electrons_per_atom": 9.3, "centre_eV": -2.8, "lower_mark_eV": -4.8, "upper_mark_eV": -1.0}, "Bi 6s": {"electrons_per_atom": 1.7, "centre_eV": -11.3, "lower_mark_eV": -12.7, "upper_mark_eV": -2.4}, "Bi 6p": {"electrons_per_atom": 3.0, "centre_eV": -4.55, "lower_mark_eV": -6.2, "upper_mark_eV": -1.2}}, "states_at_the_fermi_level_per_eV_per_atom": 0.39, "mean_states_per_eV_per_atom_in_ranges_from_the_fermi_level": {"−1.5 to 0 eV": 1.07, "−0.3 to 0 eV": 0.61, "0 to 0.3 eV": 0.44, "0 to 1.5 eV": 0.64}, "shares_at_the_fermi_level_percent": {"Pd 4d": 60, "Fe 3d": 15, "Bi 6p": 11, "Bi 6s": 1, "the rest": 13}, "states_at_the_fermi_level_per_eV_per_atom_of_its_element": {"Fe 3d": 0.46, "Pd 4d": 0.31, "Bi 6s": 0.026, "Bi 6p": 0.34}}, "ground_state": {"method": "r²SCAN", "program": "our DFT code", "energy_above_hull_meV_per_atom": 13, "magnetic_order": "antiferromagnetic"}, "notes_on_the_results": {"notes": ["Within 1.5 eV of the Fermi level the density of states, per eV and atom and averaged over about 0.1 eV, is highest (2.05) at −1.45 eV. Within 1.5 eV of the Fermi level it is lowest (0.35) at +0.05 eV."]}, "run_times": {"this_property": ["Our DFT code, r²SCAN single point with density of states (16 atoms, 243 k-points, 1,445-point k-mesh for the density of states, spin-polarised): 44 s on 16 vCPUs (AMD EPYC)."]}}